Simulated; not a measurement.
{"material": "amorphous Ta₂O₅ on monolayer MoSe₂", "family": "amorphous insulators on monolayer channels", "design": {"channel": "MoSe2", "host": "Ta", "guest": null, "share": 0.5, "nitrogen": 0}, "what": "one periodic stack of amorphous Ta₂O₅ and monolayer MoSe₂, with two interfaces", "formula": "Mo12Ta34H8O89Se24", "method": "A stack is periodic, with one perfect trigonal prismatic sheet of 12 formula units between the two faces of a film of the insulator. The film was melted and quenched alone by the learned potential PET-MAD, with every mass set to 25 u, and four hydrogens on each face, which extra anions balance (two H₂O in an oxide). Restraints kept it within 21 Å, the anions apart, and each hydrogen on an anion near its face. That potential, with D3's dispersion, laid the sheet on the film and set the stack's height. Then r²SCAN+rVV10 relaxed its atoms for up to about eight steps at Γ, and r²SCAN at one other k-point lined up the sheet and the film's middle by the potentials at their atoms. The insulator's edges are medians over 6 cells of the glass alone, which PET-MAD quenched and r²SCAN relaxed. They are from PBE0 with 1/ε∞ of exact exchange, in one snapshot of PET-MAD's zero-point and 300 K vibrations. The sheet is cut from the 2H crystal, as r²SCAN+rVV10 relaxes that. Its edges are the free sheet's in HSE06, each moved as spin–orbit coupling moves r²SCAN's. The code is our DFT code, but for the crystal, the spin–orbit shifts and the glass's ε∞, which are VASP's.", "check_against_measurements": {"summary": "This method failed its check, against 20 barriers for holes by photoemission on MoS₂ and WS₂ of one or more layers. A change of insulator was 1.31 eV off (root mean square), where 0.5 was allowed and predicting no change gives 1.28. The values were 1.0 eV off, and the worst, one each of TiO₂ and ZnO, 2.5 eV. Three changes of channel on silica were 0.95 eV off, against 0.57. Six conduction edges by internal photoemission were from 0.4 eV too low to 1.4 eV too high. These figures are from before hydrogen was tethered to the anions in the melt. The channel's gap, which the barrier for electrons subtracts, is unchecked, as are the density, the permittivity and the bonds.", "properties": {}}, "caveats": ["The barriers rest on the dipoles of the film's faces, which the potential and the assumed amount of hydrogen set, and the standard errors leave that out. The potential feels no long-range field, and nothing keeps a film unpolarised. So a stack's barriers are for the film's middle, between faces whose own can differ by 2 eV. An insulator that is grown on a sheet may meet it quite differently, and its screening of the sheet's gap isn't included.", "A stack has a gap if r²SCAN gives it over 0.3 eV at its one k-point. The others are averaged in, and the mean is unsound if they are the majority.", "By our own rule, a cell is partly crystallised if its cations' strongest Bragg peak is over half a perfect crystal's. Glassy ones have 0.15 to 0.4 of it, and some lie between.", "The hybrid's gaps of these glasses can miss those of real films by about 2 eV either way. Silica's is 9.9 eV against a measured 8.9 (Afanas'ev and Stesmans, 2000).", "The quick quench leaves defects in some films, such as molecules of water, or silicon with under four anions."], "this_stack": {"electron_barrier_ev": 1.031, "hole_barrier_ev": 2.849, "r2scan_gap_at_one_k_point_ev": 2.007}, "mean_of_all_stacks": {"electron_barrier_ev": 0.66, "hole_barrier_ev": 3.221, "percent_with_a_gap": 100.0}, "partly_crystallised": false, "strongest_bragg_peak_of_the_cations": 0.254, "closest_pair_across_without_hydrogen": {"atoms": "Se–O", "angstrom": 3.17}, "hydrogens_on_no_anion": 0, "oxygens_with_two_or_more_hydrogens": 0, "quench_ps": 13.8, "structure_from_learned_potential": {"lattice_angstrom": [[11.46, 0.0, 0.0], [-5.73, 9.924, 0.0], [0.0, 0.0, 26.433]], "sites_fractional": [["Mo", 0.1555, 0.6413, 0.0522], ["Se", 0.8221, 0.3095, 0.9899], ["Se", 0.8207, 0.307, 0.1157], ["Mo", 0.3209, 0.9741, 0.0515], ["Se", 0.9845, 0.6397, 0.9921], ["Se", 0.989, 0.6426, 0.1152], ["Mo", 0.1555, 0.1421, 0.0522], ["Se", 0.8219, 0.8091, 0.9901], ["Se", 0.8212, 0.8094, 0.1153], ["Mo", 0.3215, 0.4747, 0.0521], ["Se", 0.9883, 0.1426, 0.99], ["Se", 0.9891, 0.1423, 0.1149], ["Mo", 0.489, 0.8085, 0.0515], ["Se", 0.1545, 0.4749, 0.9895], ["Se", 0.1559, 0.4758, 0.1151], ["Mo", 0.4882, 0.3088, 0.0519], ["Se", 0.154, 0.9745, 0.9893], ["Se", 0.1563, 0.9762, 0.1149], ["Mo", 0.6551, 0.6415, 0.0525], ["Se", 0.3213, 0.3085, 0.9893], ["Se", 0.3219, 0.3086, 0.1145], ["Mo", 0.8216, 0.9759, 0.0525], ["Se", 0.4891, 0.6411, 0.9894], ["Se", 0.4878, 0.6419, 0.1147], ["Mo", 0.6558, 0.1421, 0.052], ["Se", 0.3215, 0.8076, 0.989], ["Se", 0.3226, 0.8081, 0.1135], ["Mo", 0.8192, 0.4726, 0.0535], ["Se", 0.4884, 0.1417, 0.9892], ["Se", 0.4872, 0.1408, 0.1134], ["Mo", 0.9883, 0.8101, 0.053], ["Se", 0.6555, 0.4752, 0.9899], ["Se", 0.6529, 0.4744, 0.1154], ["Mo", 0.9881, 0.309, 0.0528], ["Se", 0.6558, 0.9756, 0.9892], ["Se", 0.6541, 0.9749, 0.1146], ["Ta", 0.2664, 0.4654, 0.3915], ["Ta", 0.945, 0.0712, 0.573], ["O", 0.8796, 0.3128, 0.5553], ["O", 0.1414, 0.4684, 0.5627], ["O", 0.3062, 0.9, 0.2165], ["O", 0.6089, 0.614, 0.5202], ["O", 0.2553, 0.9858, 0.649], ["O", 0.2674, 0.1422, 0.2331], ["Ta", 0.1303, 0.538, 0.7345], ["Ta", 0.7625, 0.8655, 0.7476], ["O", 0.0626, 0.2212, 0.5258], ["Ta", 0.1208, 0.7448, 0.8186], ["O", 0.8816, 0.1946, 0.3255], ["O", 0.9394, 0.4182, 0.7425], ["O", 0.6668, 0.5726, 0.6139], ["Ta", 0.4422, 0.7748, 0.8075], ["O", 0.3187, 0.2685, 0.6195], ["O", 0.599, 0.0672, 0.413], ["O", 0.1622, 0.4066, 0.4581], ["O", 0.6025, 0.3827, 0.838], ["O", 0.022, 0.5529, 0.4857], ["Ta", 0.4419, 0.1279, 0.5004], ["Ta", 0.2204, 0.3525, 0.5878], ["Ta", 0.1625, 0.9049, 0.5809], ["O", 0.6926, 0.902, 0.6877], ["O", 0.0881, 0.1632, 0.3028], ["O", 0.8881, 0.6757, 0.3326], ["Ta", 0.1354, 0.0701, 0.7845], ["O", 0.08, 0.3074, 0.3756], ["O", 0.6976, 0.7024, 0.7844], ["Ta", 0.0179, 0.3974, 0.5027], ["O", 0.1037, 0.9041, 0.8097], ["O", 0.338, 0.7033, 0.5285], ["O", 0.1261, 0.7427, 0.8902], ["O", 0.3523, 0.8059, 0.3985], ["O", 0.6265, 0.1333, 0.5169], ["O", 0.1868, 0.5319, 0.3456], ["Ta", 0.6437, 0.4788, 0.5487], ["O", 0.5961, 0.5117, 0.3759], ["O", 0.4299, 0.0036, 0.3203], ["Ta", 0.0521, 0.846, 0.3514], ["O", 0.4222, 0.4029, 0.7767], ["O", 0.5594, 0.046, 0.6165], ["O", 0.9343, 0.9931, 0.7722], ["O", 0.8288, 0.7805, 0.7003], ["O", 0.597, 0.8193, 0.5701], ["O", 0.6479, 0.3311, 0.59], ["O", 0.8348, 0.8671, 0.5768], ["O", 0.7632, 0.265, 0.6619], ["Ta", 0.2738, 0.4065, 0.7999], ["Ta", 0.4011, 0.9874, 0.3908], ["Ta", 0.7212, 0.8085, 0.5192], ["Ta", 0.3083, 0.1564, 0.6701], ["O", 0.3349, 0.1371, 0.7913], ["O", 0.0556, 0.2143, 0.6203], ["O", 0.7884, 0.0707, 0.6045], ["O", 0.8732, 0.2625, 0.4583], ["O", 0.5978, 0.8597, 0.4724], ["O", 0.0875, 0.0233, 0.5768], ["Ta", 0.4099, 0.7772, 0.4655], ["O", 0.8219, 0.0171, 0.5097], ["O", 0.1605, 0.562, 0.6668], ["O", 0.2578, 0.3902, 0.2322], ["Ta", 0.3441, 0.0382, 0.2648], ["O", 0.8004, 0.5305, 0.4356], ["O", 0.3169, 0.365, 0.5289], ["Ta", 0.5124, 0.2844, 0.778], ["Ta", 0.2071, 0.2386, 0.4753], ["Ta", 0.9504, 0.6871, 0.477], ["O", 0.1659, 0.2204, 0.8228], ["O", 0.6812, 0.4661, 0.7504], ["O", 0.5346, 0.3223, 0.5073], ["Ta", 0.7685, 0.5133, 0.3685], ["Ta", 0.2551, 0.2632, 0.2789], ["Ta", 0.7273, 0.5706, 0.8175], ["O", 0.4697, 0.7223, 0.8671], ["O", 0.3351, 0.6104, 0.7706], ["O", 0.0694, 0.1265, 0.4279], ["O", 0.3218, 0.84, 0.8169], ["O", 0.632, 0.3287, 0.3517], ["Ta", 0.4689, 0.3217, 0.374], ["O", 0.9091, 0.633, 0.8204], ["O", 0.0324, 0.7462, 0.4146], ["O", 0.1685, 0.1233, 0.7162], ["O", 0.8205, 0.5624, 0.5331], ["O", 0.9626, 0.9422, 0.3532], ["O", 0.4207, 0.7744, 0.6416], ["O", 0.1253, 0.6989, 0.7479], ["O", 0.3495, 0.0421, 0.5587], ["O", 0.3935, 0.9475, 0.4721], ["Ta", 0.7137, 0.2131, 0.5899], ["O", 0.5138, 0.1537, 0.2345], ["O", 0.6931, 0.6318, 0.8801], ["O", 0.8977, 0.4487, 0.3514], ["O", 0.2857, 0.4729, 0.8661], ["O", 0.8045, 0.0268, 0.4062], ["O", 0.2259, 0.9633, 0.3853], ["O", 0.1477, 0.3788, 0.7496], ["Ta", 0.6028, 0.9111, 0.6277], ["O", 0.033, 0.4166, 0.2552], ["O", 0.3424, 0.4013, 0.3361], ["O", 0.6191, 0.8851, 0.7817], ["O", 0.0937, 0.8184, 0.5174], ["O", 0.848, 0.5357, 0.6753], ["Ta", 0.0002, 0.3812, 0.3269], ["O", 0.992, 0.7785, 0.6168], ["O", 0.4499, 0.178, 0.4207], ["Ta", 0.2729, 0.6484, 0.6015], ["O", 0.848, 0.7809, 0.4794], ["O", 0.6432, 0.2318, 0.762], ["O", 0.4723, 0.2486, 0.7027], ["O", 0.3407, 0.3443, 0.4244], ["O", 0.1955, 0.7555, 0.5965], ["O", 0.1106, 0.5606, 0.82], ["O", 0.1553, 0.8993, 0.2919], ["O", 0.2673, 0.1208, 0.4865], ["O", 0.3331, 0.5142, 0.6193], ["Ta", 0.8314, 0.6743, 0.6479], ["Ta", 0.773, 0.3701, 0.7161], ["O", 0.386, 0.6196, 0.429], ["Ta", 0.963, 0.1068, 0.3694], ["O", 0.3732, 0.2057, 0.3177], ["Ta", 0.728, 0.0855, 0.4594], ["H", 0.1987, 0.4282, 0.235], ["H", 0.5329, 0.2005, 0.2028], ["H", 0.2208, 0.8189, 0.2208], ["H", 0.9724, 0.3531, 0.2307], ["H", 0.0561, 0.6889, 0.9142], ["H", 0.3544, 0.5666, 0.8757], ["H", 0.6344, 0.6691, 0.8843], ["H", 0.1178, 0.52, 0.8508]]}, "structure_after_r2scan": {"lattice_angstrom": [[11.46, 0.0, 0.0], [-5.73, 9.924, 0.0], [0.0, 0.0, 26.433]], "sites_fractional": [["Mo", 0.149, 0.6038, 0.0488], ["Se", 0.8149, 0.2706, 0.986], ["Se", 0.8142, 0.2696, 0.1119], ["Mo", 0.3135, 0.9355, 0.0485], ["Se", 0.9796, 0.6028, 0.9874], ["Se", 0.9815, 0.6036, 0.1118], ["Mo", 0.1488, 0.1042, 0.0491], ["Se", 0.8157, 0.7719, 0.9867], ["Se", 0.8149, 0.7711, 0.1124], ["Mo", 0.3145, 0.4366, 0.0489], ["Se", 0.9815, 0.1041, 0.9863], ["Se", 0.9822, 0.1046, 0.112], ["Mo", 0.4815, 0.7706, 0.0486], ["Se", 0.1482, 0.4371, 0.9858], ["Se", 0.1487, 0.4376, 0.1119], ["Mo", 0.4812, 0.2713, 0.0485], ["Se", 0.1475, 0.9375, 0.986], ["Se", 0.1488, 0.9377, 0.1121], ["Mo", 0.649, 0.604, 0.0492], ["Se", 0.3144, 0.2706, 0.9856], ["Se", 0.3152, 0.2708, 0.1119], ["Mo", 0.8147, 0.9375, 0.0493], ["Se", 0.482, 0.6033, 0.9864], ["Se", 0.4812, 0.6038, 0.1117], ["Mo", 0.6487, 0.1033, 0.0485], ["Se", 0.3152, 0.7699, 0.9855], ["Se", 0.3149, 0.7699, 0.1115], ["Mo", 0.8129, 0.4357, 0.0493], ["Se", 0.481, 0.1034, 0.9858], ["Se", 0.4811, 0.1032, 0.1102], ["Mo", 0.9816, 0.7718, 0.0494], ["Se", 0.648, 0.4377, 0.9859], ["Se", 0.647, 0.4365, 0.1121], ["Mo", 0.9817, 0.2711, 0.049], ["Se", 0.6485, 0.9366, 0.9857], ["Se", 0.6474, 0.937, 0.1118], ["Ta", 0.2749, 0.4747, 0.3953], ["Ta", 0.9461, 0.0762, 0.5754], ["O", 0.8833, 0.3123, 0.5569], ["O", 0.143, 0.4709, 0.5653], ["O", 0.2979, 0.8963, 0.2182], ["O", 0.6133, 0.619, 0.512], ["O", 0.281, 0.0125, 0.6536], ["O", 0.2554, 0.1346, 0.2391], ["Ta", 0.0852, 0.5468, 0.7295], ["Ta", 0.7584, 0.8771, 0.7458], ["O", 0.0623, 0.2275, 0.5291], ["Ta", 0.134, 0.7756, 0.8145], ["O", 0.8865, 0.207, 0.3326], ["O", 0.9031, 0.4354, 0.735], ["O", 0.6385, 0.5726, 0.609], ["Ta", 0.4642, 0.8041, 0.8139], ["O", 0.3139, 0.2758, 0.6318], ["O", 0.5992, 0.0694, 0.4146], ["O", 0.1712, 0.4168, 0.463], ["O", 0.5996, 0.4005, 0.8382], ["O", 0.0194, 0.5575, 0.4924], ["Ta", 0.4429, 0.1378, 0.5022], ["Ta", 0.2196, 0.3535, 0.595], ["Ta", 0.1733, 0.9209, 0.588], ["O", 0.6726, 0.9152, 0.6917], ["O", 0.0963, 0.1808, 0.3081], ["O", 0.8826, 0.6811, 0.3412], ["Ta", 0.1286, 0.089, 0.7745], ["O", 0.088, 0.318, 0.3807], ["O", 0.7046, 0.7188, 0.7825], ["Ta", 0.0207, 0.4016, 0.505], ["O", 0.1267, 0.9391, 0.8064], ["O", 0.3327, 0.7056, 0.5303], ["O", 0.1272, 0.7552, 0.8855], ["O", 0.3436, 0.8094, 0.4032], ["O", 0.6321, 0.1394, 0.5169], ["O", 0.1953, 0.5429, 0.3507], ["Ta", 0.6474, 0.4917, 0.5485], ["O", 0.6006, 0.5193, 0.3852], ["O", 0.4252, 0.0068, 0.3237], ["Ta", 0.0519, 0.8507, 0.3558], ["O", 0.4266, 0.4175, 0.7639], ["O", 0.5549, 0.047, 0.6145], ["O", 0.9331, 0.0051, 0.7673], ["O", 0.8052, 0.7878, 0.6901], ["O", 0.5959, 0.8167, 0.5704], ["O", 0.6585, 0.3411, 0.5873], ["O", 0.8279, 0.8519, 0.5812], ["O", 0.7646, 0.2644, 0.659], ["Ta", 0.2951, 0.4462, 0.7896], ["Ta", 0.3985, 0.9923, 0.3937], ["Ta", 0.7179, 0.8109, 0.5189], ["Ta", 0.3329, 0.1749, 0.6817], ["O", 0.3431, 0.1589, 0.762], ["O", 0.0466, 0.2183, 0.6231], ["O", 0.783, 0.0651, 0.6051], ["O", 0.8774, 0.2665, 0.4601], ["O", 0.5993, 0.8665, 0.4745], ["O", 0.0853, 0.0305, 0.5787], ["Ta", 0.4089, 0.7842, 0.469], ["O", 0.8245, 0.0187, 0.5124], ["O", 0.132, 0.5736, 0.6615], ["O", 0.2703, 0.3993, 0.2351], ["Ta", 0.3385, 0.0352, 0.2661], ["O", 0.7977, 0.5364, 0.4487], ["O", 0.3182, 0.3636, 0.5367], ["Ta", 0.5296, 0.3136, 0.7762], ["Ta", 0.2098, 0.2462, 0.4798], ["Ta", 0.9585, 0.7017, 0.4844], ["O", 0.1782, 0.2484, 0.8077], ["O", 0.6853, 0.4911, 0.7525], ["O", 0.5374, 0.33, 0.5076], ["Ta", 0.7741, 0.5221, 0.38], ["Ta", 0.2616, 0.271, 0.282], ["Ta", 0.7365, 0.5919, 0.8177], ["O", 0.4723, 0.7492, 0.8754], ["O", 0.394, 0.645, 0.7774], ["O", 0.0695, 0.1336, 0.4332], ["O", 0.3288, 0.8566, 0.8125], ["O", 0.6407, 0.341, 0.3584], ["Ta", 0.4737, 0.3309, 0.3771], ["O", 0.9185, 0.6605, 0.8199], ["O", 0.034, 0.7516, 0.4206], ["O", 0.1509, 0.1236, 0.706], ["O", 0.8351, 0.6026, 0.5485], ["O", 0.9698, 0.9543, 0.355], ["O", 0.4166, 0.7714, 0.642], ["O", 0.1143, 0.7224, 0.7434], ["O", 0.3557, 0.0616, 0.562], ["O", 0.3974, 0.9559, 0.4759], ["Ta", 0.7132, 0.214, 0.5878], ["O", 0.5042, 0.141, 0.2329], ["O", 0.6956, 0.6506, 0.8789], ["O", 0.9068, 0.4616, 0.3624], ["O", 0.2985, 0.483, 0.8598], ["O", 0.8067, 0.0274, 0.4087], ["O", 0.2242, 0.9714, 0.3895], ["O", 0.1627, 0.4339, 0.7437], ["Ta", 0.5951, 0.9117, 0.6275], ["O", 0.038, 0.4283, 0.2624], ["O", 0.3521, 0.4103, 0.3404], ["O", 0.6437, 0.914, 0.7897], ["O", 0.1002, 0.833, 0.5242], ["O", 0.8144, 0.5452, 0.6633], ["Ta", 0.0065, 0.3944, 0.3339], ["O", 0.0106, 0.8039, 0.6274], ["O", 0.45, 0.1826, 0.4223], ["Ta", 0.2618, 0.6473, 0.6041], ["O", 0.8581, 0.7969, 0.4825], ["O", 0.6465, 0.2517, 0.7605], ["O", 0.5276, 0.2978, 0.6919], ["O", 0.3423, 0.3488, 0.4284], ["O", 0.2126, 0.7791, 0.5982], ["O", 0.1188, 0.584, 0.81], ["O", 0.1524, 0.8915, 0.2967], ["O", 0.2676, 0.1253, 0.4881], ["O", 0.3203, 0.5156, 0.628], ["Ta", 0.8245, 0.704, 0.6336], ["Ta", 0.7344, 0.3782, 0.6988], ["O", 0.3932, 0.63, 0.4318], ["Ta", 0.9695, 0.1174, 0.3734], ["O", 0.3868, 0.2203, 0.3181], ["Ta", 0.7299, 0.0883, 0.4599], ["H", 0.2102, 0.4362, 0.236], ["H", 0.5252, 0.1456, 0.1972], ["H", 0.2131, 0.814, 0.2225], ["H", 0.9731, 0.3752, 0.2369], ["H", 0.0571, 0.6938, 0.9083], ["H", 0.3586, 0.5728, 0.8746], ["H", 0.6217, 0.6626, 0.8898], ["H", 0.1211, 0.532, 0.8382]]}, "definitions": "The barrier for holes is the channel's valence edge less the insulator's, and that for electrons is the insulator's conduction edge less the channel's. By our own rule, the glass's valence edge passes over one filled level for every 20 anions, which in oxides usually puts it 0.2 to 0.7 eV under the highest, and with nitrogen can put it further. Its conduction edge passes over up to as many empty levels that are spread over fewer than ten atoms.", "run_times": ["r²SCAN and HSE06 on the channel in our DFT code, 2 runs (3 to 12 atoms): 10 to 58 s each on 16 vCPUs (AMD EPYC).", "melt, quench and vibrations of the glass with PET-MAD, 6 runs (98 atoms): 900 to 1,981 s each on 4 vCPUs (AMD EPYC, Intel Xeon).", "r²SCAN relaxation of the glass in our DFT code, 6 runs (98 atoms): 135 to 507 s each on 16 vCPUs (AMD EPYC, Intel Xeon).", "levels of the glass in our DFT code, once with HSE06 and twice with dielectric-dependent PBE0, 6 runs (98 atoms): 205 to 414 s each on 16 vCPUs (AMD EPYC).", "melt and quench of the film with PET-MAD, 16 runs (131 atoms): 1,099 to 2,170 s each on 4 vCPUs (AMD EPYC, Intel Xeon).", "relaxation of the sheet on the film with PET-MAD and D3, 16 runs (167 atoms): 329 to 909 s each on 4 vCPUs (AMD EPYC, Intel Xeon).", "r²SCAN+rVV10 relaxation of the stack in our DFT code, 16 runs (167 atoms): 90 to 178 s each on 16 vCPUs (AMD EPYC)."]}